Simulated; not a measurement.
{"material": "amorphous Y₂O₃ on Ge", "family": "amorphous oxides melted in DFT on cubic channels", "design": {"channel": "Ge", "host": "Y", "guest": null, "share": 0.5, "nitrogen": 0}, "what": "one periodic stack of amorphous Y₂O₃ and Ge(001), with two interfaces", "formula": "Y48Ge88O88", "method": "A stack is periodic, with two abrupt interfaces on Ge(001), and has no native oxide, interlayer, hydrogen or fixed charge. The insulator has just enough extra anions to take the electrons of the faces' cut bonds. The insulator was first melted and quenched between the faces by the learned potential PET-MAD. It was melted again by Langevin dynamics in r²SCAN (420 eV, Γ point, steps of 3 fs, every mass set to 25 u), for 3.6 ps at 4500 K, and cooled over 8.1 ps. The channel was held as the potential had left it, and its outer three planes were freed below 1100 K. Then r²SCAN relaxed it for up to about eight steps at one k-point, with the channel's inner planes held, and lined up the two sides by the potentials at their atoms. The insulator's edges are medians over 6 cells of the glass alone, which PET-MAD quenched and r²SCAN relaxed. They are from PBE0 with 1/ε∞ of exact exchange, in one snapshot of PET-MAD's zero-point and 300 K vibrations. The channel's edges are HSE06's at r²SCAN's lattice, with the valence edge raised as spin–orbit coupling raises r²SCAN's. The code is our DFT code, but for the channel's lattice and spin–orbit shift and the glass's ε∞, which are VASP's.", "check_against_measurements": {"summary": "This method failed its check, on eight pairs whose measured values were already known, all by internal photoemission in one group. The insulator's conduction edge over the channel's valence edge was 0.46 eV off about its mean miss (root mean square), where 0.35 was asked. The same stacks gave about 0.6 without the DFT melt, and one value for every pair would give 0.22. The edge lay 0.4 eV too low on silicon, on average, with ZrO₂'s 0.9 eV too low, and 0.4 eV too high on Ge and GaAs. Barriers for holes weren't scored. The channel's gap, which the barrier for electrons subtracts, is unchecked, as are the density, the permittivity and the bonds.", "properties": {}}, "caveats": ["The channel's faces keep much of the shape that the potential gave them. In trials, about three quarters of silicon's bonds to the insulator outlasted the DFT melt, and a third of Ge's and GaAs's. A silica-rich glass may melt only in part, as half or more of a silica layer's bonds outlasted it too.", "A stack has a gap if r²SCAN gives it over 0.3 eV at its one k-point. The others are averaged in, and the mean is unsound if they are the majority.", "By our own rule, a cell is partly crystallised if its cations' strongest Bragg peak is over half a perfect crystal's. Glassy ones have 0.15 to 0.4 of it, and some lie between.", "The hybrid's gaps of these glasses can miss those of real films by about 2 eV either way. Silica's is 9.9 eV against a measured 8.9 (Afanas'ev and Stesmans, 2000)."], "this_stack": {"electron_barrier_ev": 2.317, "hole_barrier_ev": 2.529, "r2scan_gap_at_one_k_point_ev": 0.872}, "mean_of_all_stacks": {"electron_barrier_ev": null, "hole_barrier_ev": null, "percent_with_a_gap": 25.0}, "partly_crystallised": false, "strongest_bragg_peak_of_the_cations": 0.239, "mean_atom_of_the_channel_faces": {"bonds_to_insulator_anions": 2.062, "bonds_to_insulator_cations": 0.0, "bonds_along_the_face": 0.0, "share_with_under_four_bonds": 0.0}, "largest_force_left_ev_angstrom": 0.146, "without_the_dft_melt": {"electron_barrier_ev": 2.477, "hole_barrier_ev": 2.369}, "share_of_face_bonds_that_outlasted_the_dft_melt": 0.31, "share_of_insulator_bonds_that_outlasted_it": 0.14, "oxygen_oxygen_bonds": 0, "structure_from_learned_potential": {"lattice_angstrom": [[11.361, 0.0, 0.0], [0.0, 11.361, 0.0], [0.0, 0.0, 32.936]], "sites_fractional": [["Ge", 0.0188, 0.03, 0.4341], ["Ge", 0.2402, 0.2481, 0.4299], ["Ge", 0.0144, 0.521, 0.4271], ["Ge", 0.2284, 0.7313, 0.4302], ["Ge", 0.5184, 0.0201, 0.429], ["Ge", 0.7315, 0.2459, 0.4389], ["Ge", 0.5236, 0.5311, 0.4361], ["Ge", 0.7406, 0.7512, 0.4301], ["Ge", 0.128, 0.3822, 0.3864], ["Ge", 0.377, 0.1317, 0.3882], ["Ge", 0.1219, 0.881, 0.3904], ["Ge", 0.3786, 0.627, 0.3899], ["Ge", 0.6278, 0.3843, 0.3925], ["Ge", 0.8728, 0.1372, 0.3925], ["Ge", 0.6271, 0.8819, 0.3864], ["Ge", 0.8764, 0.635, 0.3871], ["Ge", 0.9998, 0.2531, 0.3462], ["Ge", 0.2519, 0.0014, 0.3464], ["Ge", 0.0021, 0.7571, 0.345], ["Ge", 0.2562, 0.5034, 0.345], ["Ge", 0.5046, 0.2575, 0.3467], ["Ge", 0.7566, 0.0069, 0.3461], ["Ge", 0.5, 0.7527, 0.3456], ["Ge", 0.7521, 0.5021, 0.3464], ["Ge", 0.125, 0.125, 0.3018], ["Ge", 0.375, 0.375, 0.3018], ["Ge", 0.125, 0.625, 0.3018], ["Ge", 0.375, 0.875, 0.3018], ["Ge", 0.625, 0.125, 0.3018], ["Ge", 0.875, 0.375, 0.3018], ["Ge", 0.625, 0.625, 0.3018], ["Ge", 0.875, 0.875, 0.3018], ["Ge", 0.0, 0.0, 0.2587], ["Ge", 0.25, 0.25, 0.2587], ["Ge", 0.0, 0.5, 0.2587], ["Ge", 0.25, 0.75, 0.2587], ["Ge", 0.5, 0.0, 0.2587], ["Ge", 0.75, 0.25, 0.2587], ["Ge", 0.5, 0.5, 0.2587], ["Ge", 0.75, 0.75, 0.2587], ["Ge", 0.125, 0.375, 0.2156], ["Ge", 0.375, 0.125, 0.2156], ["Ge", 0.125, 0.875, 0.2156], ["Ge", 0.375, 0.625, 0.2156], ["Ge", 0.625, 0.375, 0.2156], ["Ge", 0.875, 0.125, 0.2156], ["Ge", 0.625, 0.875, 0.2156], ["Ge", 0.875, 0.625, 0.2156], ["Ge", 0.0, 0.25, 0.1725], ["Ge", 0.25, 0.0, 0.1725], ["Ge", 0.0, 0.75, 0.1725], ["Ge", 0.25, 0.5, 0.1725], ["Ge", 0.5, 0.25, 0.1725], ["Ge", 0.75, 0.0, 0.1725], ["Ge", 0.5, 0.75, 0.1725], ["Ge", 0.75, 0.5, 0.1725], ["Ge", 0.125, 0.125, 0.1293], ["Ge", 0.375, 0.375, 0.1293], ["Ge", 0.125, 0.625, 0.1293], ["Ge", 0.375, 0.875, 0.1293], ["Ge", 0.625, 0.125, 0.1293], ["Ge", 0.875, 0.375, 0.1293], ["Ge", 0.625, 0.625, 0.1293], ["Ge", 0.875, 0.875, 0.1293], ["Ge", 0.9972, 0.9998, 0.0858], ["Ge", 0.2568, 0.2451, 0.0857], ["Ge", 0.9958, 0.4977, 0.0857], ["Ge", 0.2504, 0.7534, 0.0844], ["Ge", 0.506, 0.9901, 0.0844], ["Ge", 0.7528, 0.253, 0.0867], ["Ge", 0.492, 0.5062, 0.0843], ["Ge", 0.7513, 0.7506, 0.0842], ["Ge", 0.1289, 0.374, 0.0453], ["Ge", 0.375, 0.1077, 0.0428], ["Ge", 0.1161, 0.8713, 0.0428], ["Ge", 0.3752, 0.6391, 0.0363], ["Ge", 0.6188, 0.3725, 0.0465], ["Ge", 0.8832, 0.1349, 0.0427], ["Ge", 0.6382, 0.8776, 0.0362], ["Ge", 0.8642, 0.6149, 0.0415], ["Ge", 0.039, 0.2315, 0.9984], ["Ge", 0.2313, 0.0023, 0.9987], ["Ge", 0.0015, 0.729, 0.0012], ["Ge", 0.2119, 0.5254, 0.0009], ["Ge", 0.5098, 0.2323, 0.0053], ["Ge", 0.7354, 0.0488, 0.9974], ["Ge", 0.5374, 0.7349, 0.9891], ["Ge", 0.7245, 0.4954, 0.998], ["Y", 0.4412, 0.4843, 0.9391], ["Y", 0.1487, 0.7063, 0.6792], ["O", 0.9074, 0.0375, 0.7108], ["O", 0.2541, 0.7641, 0.5606], ["O", 0.2305, 0.4567, 0.638], ["O", 0.6301, 0.6476, 0.4502], ["Y", 0.3459, 0.0773, 0.6872], ["Y", 0.8777, 0.9117, 0.5289], ["O", 0.0897, 0.6085, 0.9792], ["O", 0.1545, 0.1627, 0.7031], ["O", 0.4294, 0.2102, 0.8143], ["O", 0.2425, 0.0137, 0.5432], ["O", 0.5003, 0.7492, 0.5537], ["O", 0.481, 0.4934, 0.4845], ["Y", 0.2304, 0.629, 0.858], ["O", 0.2505, 0.4603, 0.9534], ["Y", 0.3574, 0.1239, 0.5866], ["Y", 0.5, 0.7838, 0.8751], ["O", 0.0498, 0.6365, 0.8841], ["O", 0.9274, 0.8022, 0.9638], ["O", 0.5572, 0.9808, 0.8439], ["Y", 0.2792, 0.5377, 0.7525], ["Y", 0.8663, 0.4119, 0.5246], ["O", 0.1242, 0.6963, 0.8039], ["O", 0.3746, 0.1118, 0.9115], ["O", 0.0813, 0.0301, 0.7922], ["O", 0.8241, 0.8032, 0.7863], ["O", 0.8157, 0.0623, 0.952], ["O", 0.3843, 0.2171, 0.6439], ["O", 0.7769, 0.8087, 0.4786], ["O", 0.7788, 0.3384, 0.5873], ["O", 0.8151, 0.8204, 0.8681], ["O", 0.5483, 0.6971, 0.6362], ["O", 0.6335, 0.439, 0.7881], ["Y", 0.5115, 0.1765, 0.8729], ["O", 0.744, 0.8405, 0.6732], ["Y", 0.0045, 0.16, 0.749], ["O", 0.5032, 0.9567, 0.664], ["O", 0.1804, 0.4274, 0.876], ["O", 0.7429, 0.5541, 0.5445], ["Y", 0.9031, 0.6717, 0.5912], ["O", 0.29, 0.7195, 0.7322], ["Y", 0.374, 0.8786, 0.5245], ["O", 0.8094, 0.5515, 0.634], ["Y", 0.8259, 0.3345, 0.6638], ["O", 0.1543, 0.3819, 0.7714], ["O", 0.2704, 0.2867, 0.4799], ["Y", 0.1203, 0.3957, 0.5855], ["Y", 0.6006, 0.8679, 0.6097], ["O", 0.5885, 0.6634, 0.8331], ["O", 0.3147, 0.8198, 0.8595], ["O", 0.1351, 0.1354, 0.4453], ["O", 0.5015, 0.1614, 0.7237], ["O", 0.7551, 0.7964, 0.5685], ["Y", 0.9433, 0.7071, 0.8352], ["O", 0.9955, 0.272, 0.5425], ["O", 0.4329, 0.3097, 0.9682], ["Y", 0.4417, 0.7874, 0.6961], ["Y", 0.2572, 0.3231, 0.8252], ["Y", 0.8037, 0.2516, 0.921], ["O", 0.6667, 0.3006, 0.8737], ["O", 0.3538, 0.9537, 0.7433], ["Y", 0.5107, 0.485, 0.8413], ["O", 0.3418, 0.5059, 0.8141], ["O", 0.6121, 0.4261, 0.6664], ["Y", 0.6591, 0.4763, 0.5987], ["Y", 0.6994, 0.6391, 0.7792], ["O", 0.0108, 0.7832, 0.5447], ["Y", 0.8786, 0.8443, 0.7235], ["Y", 0.0317, 0.0922, 0.6534], ["Y", 0.6976, 0.0725, 0.699], ["O", 0.2509, 0.5202, 0.55], ["O", 0.6726, 0.006, 0.7622], ["Y", 0.1884, 0.8609, 0.7699], ["O", 0.1184, 0.5433, 0.712], ["Y", 0.3798, 0.3855, 0.5291], ["O", 0.8669, 0.5413, 0.8098], ["Y", 0.3745, 0.6478, 0.594], ["Y", 0.8614, 0.1678, 0.5802], ["Y", 0.5924, 0.1086, 0.5197], ["Y", 0.4884, 0.0513, 0.7783], ["Y", 0.5673, 0.3438, 0.7306], ["O", 0.8193, 0.1463, 0.6445], ["O", 0.4951, 0.9904, 0.5666], ["O", 0.9424, 0.4603, 0.4675], ["O", 0.0301, 0.2834, 0.6361], ["Y", 0.699, 0.649, 0.6783], ["O", 0.6222, 0.1293, 0.4479], ["O", 0.2582, 0.9175, 0.9566], ["O", 0.1202, 0.6232, 0.4501], ["O", 0.9889, 0.0136, 0.4859], ["Y", 0.9762, 0.4983, 0.7526], ["O", 0.7527, 0.0509, 0.5458], ["Y", 0.1463, 0.3552, 0.6889], ["O", 0.4198, 0.6037, 0.8892], ["O", 0.8395, 0.6245, 0.7263], ["Y", 0.2642, 0.2636, 0.9236], ["O", 0.8334, 0.0773, 0.8685], ["O", 0.0331, 0.7603, 0.6298], ["O", 0.7476, 0.2779, 0.4903], ["O", 0.0684, 0.8326, 0.7211], ["O", 0.4182, 0.356, 0.8872], ["O", 0.3103, 0.7441, 0.6475], ["O", 0.7812, 0.4168, 0.9573], ["O", 0.5993, 0.5837, 0.9762], ["Y", 0.8974, 0.9226, 0.9142], ["O", 0.1874, 0.1823, 0.8678], ["Y", 0.1338, 0.1572, 0.5177], ["Y", 0.1353, 0.8881, 0.5907], ["O", 0.9168, 0.2378, 0.8], ["Y", 0.6535, 0.6979, 0.5201], ["O", 0.9133, 0.3487, 0.8795], ["O", 0.2726, 0.7729, 0.4784], ["O", 0.7278, 0.2556, 0.7138], ["O", 0.961, 0.347, 0.7135], ["O", 0.9935, 0.0239, 0.5844], ["Y", 0.7984, 0.3599, 0.8266], ["Y", 0.7436, 0.9535, 0.8246], ["Y", 0.4143, 0.3981, 0.6484], ["O", 0.0589, 0.9667, 0.8855], ["O", 0.3787, 0.4166, 0.7144], ["O", 0.5243, 0.7931, 0.9411], ["O", 0.6271, 0.1555, 0.9787], ["O", 0.0021, 0.5331, 0.5575], ["O", 0.485, 0.9728, 0.4785], ["O", 0.0083, 0.2913, 0.9505], ["O", 0.2408, 0.2634, 0.5614], ["Y", 0.2465, 0.9738, 0.894], ["O", 0.4824, 0.2326, 0.5474], ["O", 0.4677, 0.472, 0.5879], ["Y", 0.0322, 0.4669, 0.9131], ["Y", 0.139, 0.652, 0.5223], ["Y", 0.0134, 0.124, 0.8474], ["O", 0.2143, 0.02, 0.6347], ["O", 0.5758, 0.6766, 0.7294], ["O", 0.1602, 0.138, 0.9788]]}, "structure_after_r2scan_melt": {"lattice_angstrom": [[11.361, 0.0, 0.0], [0.0, 11.361, 0.0], [0.0, 0.0, 32.936]], "sites_fractional": [["Ge", 0.0201, 0.0395, 0.4302], ["Ge", 0.2236, 0.2524, 0.4288], ["Ge", 0.0311, 0.5425, 0.4318], ["Ge", 0.2352, 0.7587, 0.4358], ["Ge", 0.5176, 0.0366, 0.4365], ["Ge", 0.7351, 0.2516, 0.4347], ["Ge", 0.4941, 0.5277, 0.437], ["Ge", 0.7375, 0.7196, 0.4309], ["Ge", 0.1243, 0.3936, 0.3852], ["Ge", 0.3649, 0.1261, 0.3895], ["Ge", 0.1259, 0.8888, 0.3884], ["Ge", 0.3643, 0.6354, 0.3905], ["Ge", 0.6127, 0.3858, 0.3933], ["Ge", 0.8691, 0.1367, 0.3898], ["Ge", 0.6283, 0.8821, 0.3951], ["Ge", 0.877, 0.6219, 0.3856], ["Ge", 0.0001, 0.2582, 0.3452], ["Ge", 0.2529, 0.9987, 0.3443], ["Ge", 0.0017, 0.7586, 0.3455], ["Ge", 0.256, 0.5079, 0.3444], ["Ge", 0.4961, 0.2514, 0.347], ["Ge", 0.7526, 0.9995, 0.3476], ["Ge", 0.5032, 0.7555, 0.3475], ["Ge", 0.7485, 0.4942, 0.3458], ["Ge", 0.125, 0.125, 0.3018], ["Ge", 0.375, 0.375, 0.3018], ["Ge", 0.125, 0.625, 0.3018], ["Ge", 0.375, 0.875, 0.3018], ["Ge", 0.625, 0.125, 0.3018], ["Ge", 0.875, 0.375, 0.3018], ["Ge", 0.625, 0.625, 0.3018], ["Ge", 0.875, 0.875, 0.3018], ["Ge", 0.0, 0.0, 0.2587], ["Ge", 0.25, 0.25, 0.2587], ["Ge", 0.0, 0.5, 0.2587], ["Ge", 0.25, 0.75, 0.2587], ["Ge", 0.5, 0.0, 0.2587], ["Ge", 0.75, 0.25, 0.2587], ["Ge", 0.5, 0.5, 0.2587], ["Ge", 0.75, 0.75, 0.2587], ["Ge", 0.125, 0.375, 0.2156], ["Ge", 0.375, 0.125, 0.2156], ["Ge", 0.125, 0.875, 0.2156], ["Ge", 0.375, 0.625, 0.2156], ["Ge", 0.625, 0.375, 0.2156], ["Ge", 0.875, 0.125, 0.2156], ["Ge", 0.625, 0.875, 0.2156], ["Ge", 0.875, 0.625, 0.2156], ["Ge", 0.0, 0.25, 0.1725], ["Ge", 0.25, 0.0, 0.1725], ["Ge", 0.0, 0.75, 0.1725], ["Ge", 0.25, 0.5, 0.1725], ["Ge", 0.5, 0.25, 0.1725], ["Ge", 0.75, 0.0, 0.1725], ["Ge", 0.5, 0.75, 0.1725], ["Ge", 0.75, 0.5, 0.1725], ["Ge", 0.125, 0.125, 0.1293], ["Ge", 0.375, 0.375, 0.1293], ["Ge", 0.125, 0.625, 0.1293], ["Ge", 0.375, 0.875, 0.1293], ["Ge", 0.625, 0.125, 0.1293], ["Ge", 0.875, 0.375, 0.1293], ["Ge", 0.625, 0.625, 0.1293], ["Ge", 0.875, 0.875, 0.1293], ["Ge", 0.9969, 0.9987, 0.0871], ["Ge", 0.2638, 0.2404, 0.0874], ["Ge", 0.0015, 0.4901, 0.0871], ["Ge", 0.2554, 0.7465, 0.0855], ["Ge", 0.5128, 0.9804, 0.0824], ["Ge", 0.7548, 0.2479, 0.0852], ["Ge", 0.4985, 0.5034, 0.0845], ["Ge", 0.751, 0.7432, 0.0815], ["Ge", 0.1431, 0.377, 0.048], ["Ge", 0.3815, 0.1038, 0.0428], ["Ge", 0.1222, 0.8707, 0.0457], ["Ge", 0.3978, 0.6499, 0.0386], ["Ge", 0.6182, 0.3653, 0.0434], ["Ge", 0.8822, 0.123, 0.0406], ["Ge", 0.6319, 0.8495, 0.0274], ["Ge", 0.8723, 0.6004, 0.0411], ["Ge", 0.0558, 0.2277, 0.0049], ["Ge", 0.2436, 0.9935, 0.0011], ["Ge", 0.0111, 0.7256, 0.0059], ["Ge", 0.2418, 0.5288, 0.0038], ["Ge", 0.514, 0.2251, 0.0009], ["Ge", 0.7402, 0.0239, 0.9921], ["Ge", 0.5877, 0.7115, 0.9607], ["Ge", 0.7442, 0.4696, 0.9921], ["Y", 0.4635, 0.469, 0.925], ["Y", 0.2584, 0.1755, 0.7598], ["O", 0.4695, 0.8533, 0.7448], ["O", 0.4629, 0.0229, 0.4891], ["O", 0.7441, 0.885, 0.7142], ["O", 0.5546, 0.2099, 0.5467], ["Y", 0.5252, 0.0444, 0.7519], ["Y", 0.6108, 0.0252, 0.5525], ["O", 0.9277, 0.7839, 0.9674], ["O", 0.0919, 0.8397, 0.7101], ["O", 0.9782, 0.1004, 0.8764], ["O", 0.5355, 0.1803, 0.6449], ["O", 0.6804, 0.5792, 0.5475], ["O", 0.4097, 0.6541, 0.5655], ["Y", 0.2805, 0.7749, 0.9131], ["O", 0.2905, 0.9055, 0.9623], ["Y", 0.8788, 0.2596, 0.6107], ["Y", 0.3779, 0.7747, 0.8025], ["O", 0.268, 0.1038, 0.8903], ["O", 0.3984, 0.8485, 0.8663], ["O", 0.9022, 0.1115, 0.6634], ["Y", 0.5576, 0.3144, 0.6009], ["Y", 0.9793, 0.7961, 0.5075], ["O", 0.0847, 0.2048, 0.7204], ["O", 0.1405, 0.1282, 0.8099], ["O", 0.6093, 0.823, 0.556], ["O", 0.4318, 0.2065, 0.7274], ["O", 0.7977, 0.8874, 0.8504], ["O", 0.0042, 0.167, 0.565], ["O", 0.7308, 0.3574, 0.6271], ["O", 0.1345, 0.3962, 0.5437], ["O", 0.6712, 0.0075, 0.7929], ["O", 0.7718, 0.5045, 0.8129], ["O", 0.7413, 0.634, 0.71], ["Y", 0.0805, 0.5194, 0.9199], ["O", 0.0308, 0.8906, 0.6363], ["Y", 0.8708, 0.1995, 0.7284], ["O", 0.8914, 0.6291, 0.634], ["O", 0.224, 0.5954, 0.8881], ["O", 0.3626, 0.3835, 0.5838], ["Y", 0.3047, 0.8236, 0.7029], ["O", 0.5866, 0.4858, 0.8748], ["Y", 0.3004, 0.9584, 0.529], ["O", 0.4376, 0.9785, 0.578], ["Y", 0.1897, 0.2473, 0.5838], ["O", 0.7999, 0.3905, 0.95], ["O", 0.2974, 0.8666, 0.6336], ["Y", 0.9209, 0.9925, 0.5932], ["Y", 0.701, 0.035, 0.6605], ["O", 0.1172, 0.364, 0.8789], ["O", 0.4467, 0.6691, 0.9403], ["O", 0.2999, 0.3255, 0.4671], ["O", 0.285, 0.0161, 0.706], ["O", 0.8011, 0.3084, 0.4788], ["Y", 0.2356, 0.2575, 0.9274], ["O", 0.8914, 0.3885, 0.5557], ["O", 0.8289, 0.2825, 0.8726], ["Y", 0.4785, 0.7926, 0.6092], ["Y", 0.5655, 0.3095, 0.7029], ["Y", 0.0931, 0.7323, 0.765], ["O", 0.5926, 0.74, 0.8129], ["O", 0.2651, 0.4507, 0.9574], ["Y", 0.7785, 0.4684, 0.8803], ["O", 0.8782, 0.1798, 0.793], ["O", 0.2445, 0.3687, 0.7821], ["Y", 0.8202, 0.5119, 0.5101], ["Y", 0.592, 0.7603, 0.6968], ["O", 0.616, 0.6288, 0.4514], ["Y", 0.7475, 0.8333, 0.7845], ["Y", 0.1049, 0.0403, 0.6794], ["Y", 0.0772, 0.3961, 0.698], ["O", 0.1927, 0.591, 0.5971], ["O", 0.6341, 0.1409, 0.9819], ["Y", 0.4296, 0.1484, 0.8613], ["O", 0.0495, 0.5402, 0.7433], ["Y", 0.3583, 0.5244, 0.6377], ["O", 0.2602, 0.4546, 0.6882], ["Y", 0.7756, 0.7379, 0.5834], ["Y", 0.3858, 0.0521, 0.646], ["Y", 0.9978, 0.2883, 0.5103], ["Y", 0.7738, 0.0865, 0.841], ["Y", 0.8611, 0.5399, 0.7556], ["O", 0.6383, 0.6932, 0.6341], ["O", 0.1015, 0.1689, 0.4517], ["O", 0.8169, 0.7058, 0.4772], ["O", 0.21, 0.1233, 0.6319], ["Y", 0.8947, 0.7937, 0.6813], ["O", 0.606, 0.1638, 0.4528], ["O", 0.8189, 0.0248, 0.9464], ["O", 0.1124, 0.6665, 0.4548], ["O", 0.9312, 0.6397, 0.5471], ["Y", 0.3423, 0.501, 0.7468], ["O", 0.9807, 0.9616, 0.4725], ["Y", 0.5485, 0.6732, 0.519], ["O", 0.6314, 0.5545, 0.9649], ["O", 0.7468, 0.0961, 0.5946], ["Y", 0.264, 0.4522, 0.8432], ["O", 0.1942, 0.8455, 0.8088], ["O", 0.4035, 0.0918, 0.8004], ["O", 0.989, 0.4621, 0.475], ["O", 0.8612, 0.8772, 0.5478], ["O", 0.597, 0.0627, 0.8726], ["O", 0.2792, 0.6844, 0.748], ["O", 0.0401, 0.2948, 0.9554], ["O", 0.6722, 0.7742, 0.9214], ["Y", 0.0144, 0.2412, 0.8343], ["O", 0.0932, 0.837, 0.8956], ["Y", 0.4283, 0.2192, 0.5008], ["Y", 0.1565, 0.7827, 0.6056], ["O", 0.8713, 0.3816, 0.7136], ["Y", 0.2921, 0.509, 0.5387], ["O", 0.9038, 0.734, 0.7673], ["O", 0.5336, 0.9243, 0.6605], ["O", 0.5355, 0.4589, 0.7497], ["O", 0.0406, 0.3596, 0.6307], ["O", 0.6834, 0.1556, 0.716], ["Y", 0.8815, 0.2008, 0.9281], ["Y", 0.5821, 0.5435, 0.8107], ["Y", 0.7255, 0.5331, 0.6531], ["O", 0.3697, 0.339, 0.8807], ["O", 0.277, 0.1442, 0.534], ["O", 0.4149, 0.6891, 0.6685], ["O", 0.4483, 0.2868, 0.9575], ["O", 0.1377, 0.8644, 0.5485], ["O", 0.3086, 0.8129, 0.4779], ["O", 0.9194, 0.597, 0.8958], ["O", 0.53, 0.4456, 0.6521], ["Y", 0.1454, 0.9867, 0.8544], ["O", 0.3854, 0.5741, 0.8121], ["O", 0.443, 0.5162, 0.4892], ["Y", 0.9056, 0.7971, 0.9035], ["Y", 0.0133, 0.5135, 0.5894], ["Y", 0.5943, 0.8683, 0.8698], ["O", 0.7986, 0.8798, 0.6315], ["O", 0.1215, 0.6211, 0.9806], ["O", 0.1665, 0.1294, 0.9825]]}, "structure_after_r2scan": {"lattice_angstrom": [[11.361, 0.0, 0.0], [0.0, 11.361, 0.0], [0.0, 0.0, 32.936]], "sites_fractional": [["Ge", 0.0219, 0.0437, 0.4316], ["Ge", 0.2203, 0.2591, 0.4269], ["Ge", 0.0202, 0.5419, 0.4306], ["Ge", 0.2267, 0.7571, 0.4374], ["Ge", 0.5091, 0.0347, 0.4375], ["Ge", 0.7293, 0.2447, 0.4362], ["Ge", 0.4897, 0.5313, 0.4396], ["Ge", 0.7329, 0.7237, 0.4317], ["Ge", 0.1186, 0.3963, 0.385], ["Ge", 0.3658, 0.131, 0.39], ["Ge", 0.1254, 0.8937, 0.3902], ["Ge", 0.3622, 0.6389, 0.3923], ["Ge", 0.6138, 0.3852, 0.3952], ["Ge", 0.8658, 0.1342, 0.3909], ["Ge", 0.6224, 0.883, 0.3955], ["Ge", 0.8708, 0.629, 0.3854], ["Ge", 0.9959, 0.2547, 0.3459], ["Ge", 0.2537, 0.0011, 0.3444], ["Ge", 0.0024, 0.7587, 0.3459], ["Ge", 0.2557, 0.5073, 0.3443], ["Ge", 0.4991, 0.2547, 0.3475], ["Ge", 0.75, 0.0005, 0.3471], ["Ge", 0.4991, 0.7548, 0.3484], ["Ge", 0.7457, 0.4961, 0.3459], ["Ge", 0.125, 0.125, 0.3018], ["Ge", 0.375, 0.375, 0.3018], ["Ge", 0.125, 0.625, 0.3018], ["Ge", 0.375, 0.875, 0.3018], ["Ge", 0.625, 0.125, 0.3018], ["Ge", 0.875, 0.375, 0.3018], ["Ge", 0.625, 0.625, 0.3018], ["Ge", 0.875, 0.875, 0.3018], ["Ge", 0.0, 0.0, 0.2587], ["Ge", 0.25, 0.25, 0.2587], ["Ge", 0.0, 0.5, 0.2587], ["Ge", 0.25, 0.75, 0.2587], ["Ge", 0.5, 0.0, 0.2587], ["Ge", 0.75, 0.25, 0.2587], ["Ge", 0.5, 0.5, 0.2587], ["Ge", 0.75, 0.75, 0.2587], ["Ge", 0.125, 0.375, 0.2156], ["Ge", 0.375, 0.125, 0.2156], ["Ge", 0.125, 0.875, 0.2156], ["Ge", 0.375, 0.625, 0.2156], ["Ge", 0.625, 0.375, 0.2156], ["Ge", 0.875, 0.125, 0.2156], ["Ge", 0.625, 0.875, 0.2156], ["Ge", 0.875, 0.625, 0.2156], ["Ge", 0.0, 0.25, 0.1725], ["Ge", 0.25, 0.0, 0.1725], ["Ge", 0.0, 0.75, 0.1725], ["Ge", 0.25, 0.5, 0.1725], ["Ge", 0.5, 0.25, 0.1725], ["Ge", 0.75, 0.0, 0.1725], ["Ge", 0.5, 0.75, 0.1725], ["Ge", 0.75, 0.5, 0.1725], ["Ge", 0.125, 0.125, 0.1293], ["Ge", 0.375, 0.375, 0.1293], ["Ge", 0.125, 0.625, 0.1293], ["Ge", 0.375, 0.875, 0.1293], ["Ge", 0.625, 0.125, 0.1293], ["Ge", 0.875, 0.375, 0.1293], ["Ge", 0.625, 0.625, 0.1293], ["Ge", 0.875, 0.875, 0.1293], ["Ge", 0.0023, 0.9948, 0.0865], ["Ge", 0.2613, 0.244, 0.0853], ["Ge", 0.9983, 0.4939, 0.0863], ["Ge", 0.2585, 0.7436, 0.0852], ["Ge", 0.5085, 0.988, 0.083], ["Ge", 0.7583, 0.2453, 0.0854], ["Ge", 0.4955, 0.5018, 0.0845], ["Ge", 0.7498, 0.7468, 0.0822], ["Ge", 0.1318, 0.3729, 0.0454], ["Ge", 0.3869, 0.1146, 0.0401], ["Ge", 0.1294, 0.8701, 0.045], ["Ge", 0.3899, 0.6377, 0.0357], ["Ge", 0.6263, 0.3703, 0.0455], ["Ge", 0.8808, 0.1136, 0.0404], ["Ge", 0.6229, 0.8582, 0.0308], ["Ge", 0.8696, 0.6085, 0.0406], ["Ge", 0.0433, 0.2195, 0.0033], ["Ge", 0.2458, 0.9974, 0.9999], ["Ge", 0.0121, 0.7296, 0.0054], ["Ge", 0.2295, 0.5183, 0.0012], ["Ge", 0.5316, 0.2321, 0.9993], ["Ge", 0.7439, 0.0127, 0.9906], ["Ge", 0.5399, 0.7165, 0.9694], ["Ge", 0.7287, 0.4899, 0.9946], ["Y", 0.4508, 0.4676, 0.9251], ["Y", 0.2423, 0.1818, 0.7587], ["O", 0.4481, 0.8674, 0.7452], ["O", 0.4497, 0.0238, 0.4887], ["O", 0.7248, 0.8956, 0.7134], ["O", 0.5389, 0.2238, 0.545], ["Y", 0.5216, 0.0498, 0.7523], ["Y", 0.5941, 0.0381, 0.5523], ["O", 0.9321, 0.7956, 0.9677], ["O", 0.0869, 0.7877, 0.6972], ["O", 0.9542, 0.0733, 0.8644], ["O", 0.526, 0.1953, 0.6413], ["O", 0.666, 0.5972, 0.5482], ["O", 0.3962, 0.6684, 0.5689], ["Y", 0.2678, 0.779, 0.9118], ["O", 0.2934, 0.9113, 0.9603], ["Y", 0.8604, 0.2746, 0.6094], ["Y", 0.3629, 0.7773, 0.8016], ["O", 0.2495, 0.108, 0.8872], ["O", 0.382, 0.8526, 0.8649], ["O", 0.8773, 0.1404, 0.6645], ["Y", 0.5428, 0.3359, 0.5988], ["Y", 0.9741, 0.8065, 0.5104], ["O", 0.0565, 0.233, 0.7204], ["O", 0.1259, 0.1378, 0.8072], ["O", 0.5936, 0.8377, 0.5573], ["O", 0.4073, 0.1843, 0.7158], ["O", 0.773, 0.879, 0.8522], ["O", 0.9957, 0.1832, 0.5668], ["O", 0.7162, 0.3864, 0.6209], ["O", 0.1199, 0.4154, 0.5437], ["O", 0.6659, 0.0061, 0.7914], ["O", 0.7595, 0.5205, 0.8143], ["O", 0.6997, 0.637, 0.7181], ["Y", 0.0647, 0.5334, 0.9172], ["O", 0.0113, 0.9325, 0.6398], ["Y", 0.8463, 0.2229, 0.7285], ["O", 0.877, 0.6464, 0.6375], ["O", 0.2079, 0.6019, 0.8848], ["O", 0.3475, 0.4021, 0.5829], ["Y", 0.2834, 0.8367, 0.7034], ["O", 0.5788, 0.4923, 0.8756], ["Y", 0.2783, 0.9607, 0.532], ["O", 0.4209, 0.9893, 0.5771], ["Y", 0.1787, 0.264, 0.5826], ["O", 0.7799, 0.4101, 0.9517], ["O", 0.2826, 0.8908, 0.6362], ["Y", 0.9079, 0.0067, 0.5893], ["Y", 0.6896, 0.0485, 0.6594], ["O", 0.0965, 0.3698, 0.8779], ["O", 0.4153, 0.6637, 0.9407], ["O", 0.2964, 0.3345, 0.4651], ["O", 0.2322, 0.0277, 0.7091], ["O", 0.8004, 0.2925, 0.4799], ["Y", 0.2028, 0.2578, 0.9232], ["O", 0.8792, 0.4024, 0.5537], ["O", 0.8144, 0.2851, 0.8765], ["Y", 0.4604, 0.8157, 0.6112], ["Y", 0.5363, 0.3117, 0.7016], ["Y", 0.0818, 0.7263, 0.7603], ["O", 0.5753, 0.7425, 0.8132], ["O", 0.2486, 0.4403, 0.9542], ["Y", 0.7698, 0.4797, 0.8804], ["O", 0.8497, 0.2009, 0.7934], ["O", 0.2402, 0.3703, 0.7816], ["Y", 0.8068, 0.5329, 0.5112], ["Y", 0.5739, 0.7764, 0.6981], ["O", 0.6141, 0.6315, 0.4547], ["Y", 0.7328, 0.8314, 0.785], ["Y", 0.0792, 0.0875, 0.6745], ["Y", 0.0605, 0.4131, 0.6977], ["O", 0.1747, 0.6085, 0.6], ["O", 0.6591, 0.151, 0.9788], ["Y", 0.4181, 0.1511, 0.8612], ["O", 0.0323, 0.5389, 0.7491], ["Y", 0.343, 0.5419, 0.6386], ["O", 0.246, 0.4615, 0.6876], ["Y", 0.7576, 0.7486, 0.5852], ["Y", 0.372, 0.0795, 0.6541], ["Y", 0.9819, 0.2994, 0.5099], ["Y", 0.7606, 0.0829, 0.8418], ["Y", 0.8399, 0.5517, 0.7555], ["O", 0.6227, 0.7052, 0.6361], ["O", 0.0993, 0.1764, 0.4514], ["O", 0.8207, 0.72, 0.4754], ["O", 0.2077, 0.1629, 0.6356], ["Y", 0.8832, 0.8074, 0.6809], ["O", 0.6071, 0.1522, 0.4544], ["O", 0.8158, 0.0175, 0.9428], ["O", 0.1069, 0.6596, 0.4554], ["O", 0.916, 0.6517, 0.5484], ["Y", 0.3283, 0.5057, 0.7468], ["O", 0.9952, 0.9677, 0.4759], ["Y", 0.529, 0.6892, 0.5212], ["O", 0.6083, 0.5683, 0.9703], ["O", 0.7366, 0.1104, 0.5926], ["Y", 0.2505, 0.4527, 0.8421], ["O", 0.1778, 0.8501, 0.8021], ["O", 0.3977, 0.1149, 0.7984], ["O", 0.9648, 0.47, 0.4731], ["O", 0.8441, 0.8881, 0.5466], ["O", 0.5842, 0.0614, 0.8731], ["O", 0.271, 0.6894, 0.748], ["O", 0.0085, 0.2758, 0.9537], ["O", 0.6193, 0.7984, 0.9331], ["Y", 0.9905, 0.2393, 0.8351], ["O", 0.0885, 0.846, 0.8932], ["Y", 0.4062, 0.2187, 0.5015], ["Y", 0.1324, 0.8005, 0.6168], ["O", 0.8402, 0.4075, 0.7095], ["Y", 0.2762, 0.5307, 0.5407], ["O", 0.8899, 0.7478, 0.7579], ["O", 0.5187, 0.9443, 0.6634], ["O", 0.5112, 0.4447, 0.7526], ["O", 0.0197, 0.3744, 0.6319], ["O", 0.6613, 0.1688, 0.7162], ["Y", 0.8264, 0.2206, 0.9362], ["Y", 0.5651, 0.5445, 0.8105], ["Y", 0.7078, 0.5421, 0.6586], ["O", 0.3545, 0.3381, 0.8811], ["O", 0.2584, 0.152, 0.5344], ["O", 0.3974, 0.7059, 0.6688], ["O", 0.4725, 0.2996, 0.9564], ["O", 0.1159, 0.8751, 0.556], ["O", 0.2866, 0.8098, 0.483], ["O", 0.9047, 0.6154, 0.8966], ["O", 0.5115, 0.4553, 0.655], ["Y", 0.1341, 0.9872, 0.8488], ["O", 0.3721, 0.5781, 0.8119], ["O", 0.4294, 0.533, 0.4901], ["Y", 0.9041, 0.831, 0.9048], ["Y", 0.9999, 0.5259, 0.5902], ["Y", 0.578, 0.8663, 0.8735], ["O", 0.7859, 0.8966, 0.6304], ["O", 0.1163, 0.6226, 0.9793], ["O", 0.1623, 0.1292, 0.9812]]}, "definitions": "The barrier for holes is the channel's valence edge less the insulator's, and that for electrons is the insulator's conduction edge less the channel's. By our own rule, the glass's valence edge passes over one filled level for every 20 anions, which in oxides usually puts it 0.2 to 0.7 eV under the highest, and with nitrogen can put it further. Its conduction edge passes over up to as many empty levels that are spread over fewer than ten atoms.", "notes_on_the_results": {"why_null": "Most of this design's stacks have no gap, so charge can cross their interfaces and pin the line-up. The mean barriers are left null, as are those of each stack with no gap."}, "run_times": ["r²SCAN and HSE06 on the channel's crystal in our DFT code (8 atoms): 44 s on 16 vCPUs (Intel Xeon).", "melt, quench and vibrations of the glass with PET-MAD, 6 runs (100 atoms): 794 to 1,457 s each on 4 vCPUs (AMD EPYC, Intel Xeon).", "r²SCAN relaxation of the glass in our DFT code, 6 runs (100 atoms): 71 to 793 s each on 16 vCPUs (AMD EPYC, Intel Xeon).", "levels of the glass in our DFT code, once with HSE06 and twice with dielectric-dependent PBE0, 6 runs (100 atoms): 268 to 374 s each on 16 vCPUs (AMD EPYC, Intel Xeon).", "melt and quench of the insulator on the channel with PET-MAD, 4 runs (224 atoms): 803 to 1,060 s each on 16 vCPUs (AMD EPYC, Intel Xeon).", "r²SCAN dynamics of the stack in our DFT code, 156 runs (224 atoms): 755 to 3,914 s each on 16 vCPUs (AMD EPYC, Intel Xeon).", "r²SCAN relaxation of the stack in our DFT code, 8 runs (224 atoms): 244 to 1,636 s each on 16 vCPUs (AMD EPYC, Intel Xeon)."]}